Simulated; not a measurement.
{"formula": "Tl2SnS3", "space_group": "C2/m", "property": "the band gap in LAK, TASK, mTASK or HLE17, semilocal stand-ins for a hybrid", "method": {"name": "a meta-GGA made for gaps, starting from the crystal as relaxed in r²SCAN+rVV10", "program": "VASP 6.6.1", "settings": {"functional": "HLE17"}, "run_in": "HLE17", "in_general": "Each meta-GGA is self-consistent on the ground state's structure and magnetic order, without spin–orbit coupling. In our tests against measured gaps, mean errors for s–p semiconductors and wide-gap insulators were: TASK +0.1 and −0.5 eV, mTASK +0.4 and +0.5, LAK −0.2 and −2.4, HLE17 −0.3 and −1.7, and r²SCAN −0.6 and −2.5. All were low for oxides with empty d shells, and TASK averaged −0.7 in oxides and fluorides. VASP gives the levels, and our own scripts find the band edges. Any check in GPAW calls Libxc through a wrapper of our own for LAK and HLE17, and makes some of its PAW files afresh.", "caveats": ["HLE17's authors scaled its exchange and correlation empirically, partly to match semiconductors' measured band gaps, and this crystal may have been among those used."]}, "structure": {"cell": {"a": 22.97, "b": 3.851, "c": 7.376, "beta": 93.69}, "sites": [["Tl", "4i", 0.0076, 0, 0.2535], ["Tl", "4i", 0.1614, 0, 0.7854], ["Sn", "4i", 0.3496, 0, 0.7224], ["S", "4i", 0.2172, 0, 0.2815], ["S", "4i", 0.4099, 0, 0.4742], ["S", "4i", 0.4139, 0, 0.9874]], "relaxed_in": "r²SCAN+rVV10", "starting_structure": "a measured one from the Crystallography Open Database"}, "values": {"band_gap_in_HLE17_in_eV": 1.2, "excess_of_the_least_direct_gap_over_the_band_gap_in_HLE17_in_eV": 0}, "notes_on_the_results": {"notes": ["Band gap in HLE17, by VASP, on the structure that r²SCAN+rVV10 gave: 1.20 eV, direct, at Γ.", "Band gap in r²SCAN+rVV10 itself, by our DFT code in the ground state: 1.07 eV, indirect, from Γ to the zone-boundary point k = (0.5, 0.5, 0). Here k is in the reciprocal axes of the conventional cell."]}, "run_times": {"this_calculation": ["VASP, HLE17 ground state and band-edge search (12 atoms, 36 k-points): 3.8 min on 16 vCPUs (AMD EPYC)."]}}